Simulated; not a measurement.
{"formula": "Cs2KSmCl6", "space_group": "Fm-3m", "property": "Seebeck coefficient against doping and temperature", "of": {"carriers": "electrons"}, "method": {"name": "Boltzmann equation at a constant relaxation time, on HSE06's bands without spin–orbit coupling, as our own script fitted them to its levels and r²SCAN's", "program": "Our DFT code and BoltzTraP2 26.3.1", "known_error": "In our only tests with gaps over 1 eV in r²SCAN, on three oxides and TiCoSb, whose gaps reach 2.2 eV, it fell short of all 14 measured coefficients, typically by a third. Those tests were with spin–orbit coupling."}, "notes": ["BoltzTraP2 interpolated the bands from 38 k-points that symmetry leaves distinct, and misses further points near the edges by about 2 meV.", "Each mass is that of one parabolic band with as many electrons and the same conductivity or Seebeck coefficient.", "While one sign of carrier conducts, the coefficient depends on how the relaxation time changes with energy, and not on its length. The second set of values has scattering in proportion to the density of states, which in doped crystals missed measurements by more, nearly always falling short, and sometimes had the wrong sign.", "Doping only moves the Fermi level in the static crystal's bands, which is crude at 10²¹ per cm³. Phonon drag and polarons are left out, and whether the crystal can be so doped or so heated isn't calculated.", "The remaining notes are on the crystal's structure and ground state.", "A real form can lie above another if it is made at high pressure or temperature. DFT can also misrank two forms, as r²SCAN puts rutile above anatase, and hcp Co above bcc.", "Sm is calculated as trivalent, with its 4f electrons held in the core, so their moment and levels are left out. Its PAW file is pslibrary's, regenerated with an added f projector that was set by agreement with VASP.", "Sm's empty 4f level may really lie below the conduction band, and narrow the gap.", "The gap in r²SCAN+rVV10 is usually too narrow, unless a real 4f level lies inside it."], "caution": "Some of these results are doubtful; see the notes after them.", "structure": {"cell": {"a": 11.189}, "sites": [["Cs", "8c", 0.25, 0.25, 0.25], ["K", "4a", 0, 0, 0], ["Sm", "4b", 0.5, 0.5, 0.5], ["Cl", "24e", 0.2613, 0, 0]], "relaxed_in": "r²SCAN+rVV10", "starting_structure": "a calculated one from the Materials Project"}, "values": {"net_doping_per_cm3": [1e+18, 1e+19, 1e+20, 1e+21], "seebeck_coefficient_microvolt_per_K": {"300 K": [-648, -450, -259, -106], "600 K": [-744, -546, -349, -162], "900 K": [-786, -587, -389, -194]}, "seebeck_coefficient_with_scattering_by_density_of_states_microvolt_per_K": {"300 K": [-575, -378, -189, -56], "600 K": [-678, -480, -285, -111], "900 K": [-743, -546, -349, -167]}, "conductivity_over_relaxation_time_1e18_per_ohm_m_s": {"300 K": [0.023, 0.23, 2.2, 19], "600 K": [0.018, 0.18, 1.8, 16], "900 K": [0.014, 0.14, 1.4, 13]}, "fermi_level_above_the_conduction_band_bottom_eV": {"300 K": [-0.13, -0.07, 0.0, 0.09], "600 K": [-0.32, -0.21, -0.08, 0.06], "900 K": [-0.54, -0.36, -0.18, 0.01]}, "conductivity_mass_in_electron_masses": {"300 K": [1.2, 1.2, 1.3, 1.5], "600 K": [1.6, 1.6, 1.6, 1.8], "900 K": [2.0, 2.0, 2.0, 2.2]}, "seebeck_mass_in_electron_masses": {"300 K": [3.3, 3.3, 3.4, 3.9], "600 K": [3.5, 3.5, 3.5, 3.4], "900 K": [3.2, 3.2, 3.2, 3.1]}, "highest_power_factor_over_relaxation_time_1e10_W_per_m_K2_s": {"300 K": 22, "600 K": 42, "900 K": 48}, "doping_at_that_power_factor_per_cm3": {"300 K": 7e+20, "600 K": 9e+20, "900 K": 1e+21}, "seebeck_coefficient_at_that_power_factor_microvolt_per_K": {"300 K": -123, "600 K": -171, "900 K": -194}, "gap_of_these_bands_eV": 6.55}, "ground_state": {"method": "r²SCAN+rVV10", "program": "our DFT code", "energy_above_hull_meV_per_atom": 24, "magnetic_order_without_4f_moments": "none"}, "notes_on_the_results": {"notes": ["The bands are r²SCAN's, corrected by a fit to HSE06's own levels at 29 k-points. Near the edges the fit misses a point that is left out of it by about 5 meV, on average.", "The bands have a gap of 6.55 eV, against a gap of 5.70 eV in r²SCAN. The 4f electrons of Sm are held in the core. That leaves out their moments, which would scatter the carriers, and their levels, which may lie in the gap and trap them.", "Within 0.3 eV of their bottom, the conduction bands have minima at Γ (one valley, shared by 4 bands).", "These bands leave out spin–orbit coupling, which our DFT code can't give with the PAW files that we made to hold 4f in the core. It would change the coefficient wherever it splits or moves a band's edge, and may well split the electrons', which several bands share. In VASP's r²SCAN, the bands have a gap of 5.64 eV with it, and a gap of 5.71 eV without.", "The highest power factor is sought among the dopings of 10¹⁷ to 10²¹ per cm³ that give the coefficient the carriers' own sign, and leave the Fermi level within 0.5 eV of the gap. At 900 K it is still rising at one of those limits.", "The remaining notes are on the crystal's structure and ground state.", "Another structure of this formula, one from Alexandria in space group P2_1/c, lies 15 meV per atom below the crystal."]}, "run_times": {"this_property": ["Our DFT code, r²SCAN single point, 2 runs (10 atoms): 8 s (3×3×3 k-mesh) and 11 s (5×5×5 k-mesh) on 4 vCPUs (Intel Xeon).", "Our DFT code, r²SCAN single point with band energies, 6 runs (10 atoms, 3×3×3 k-mesh): from 8 s (bands at 2 k-points) to 24 s (bands at 38 k-points) on 4 vCPUs (Intel Xeon), summing to 78 s.", "Gaussian-process model of a hybrid's correction to the bands, 3 runs: 1 s each on 4 vCPUs (Intel Xeon), summing to 3 s.", "Our DFT code, HSE06 single point with band energies (10 atoms, 16 k-points, bands at 26 k-points, light settings): 2.9 min on 16 vCPUs (Intel Xeon).", "BoltzTraP2, band interpolation and Boltzmann transport (10 atoms, 20 bands, 38 irreducible k-points): 5 s on 4 vCPUs (Intel Xeon).", "BoltzTraP2, band interpolation and search for valleys (10 atoms, 20 bands, 38 irreducible k-points): 2 s on 4 vCPUs (Intel Xeon).", "Together these used 53 vCPU-minutes."]}}